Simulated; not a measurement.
{"series": "On GaN(0001), with three Cl for every four top Ga atoms, one Ga atom takes one acac after another", "what_changes": "their number", "about": "These values are gathered from the members' own records, and the series may have further members that aren't given here. A pair of members is compared in the methods that have both. The methods disagree on it if two put it in opposite orders, each by more than any stated margin, and it's otherwise too close to tell if one is within that margin. Signs are counted likewise. A percentage is null where the mean size is within the margin. Agreement between methods doesn't show that they're right.", "quantities": [{"quantity": "the energy to take up the last ligand from its acid, in eV", "methods_and_checks": ["A model of a step in thermal atomic layer etching. Materials and reagents are varied systematically, so this pair needn't be a known or workable etch. Each value is the energy of its equation's right side less the left, so a large positive one is a very unfavourable step. What isn't in square brackets is a gas. Each gas is the one written molecule, though some would condense or form dimers, as those of Al and Ga do strongly. Plane-wave PAW DFT, with no zero-point terms. Learned potentials proposed the structures, r²SCAN+rVV10 converged them, and any other method is a single point on those. RPBE has no dispersion term, so can put a state that dispersion binds, as it does a large adsorbed molecule, far too high. This sort missed our check against the temperatures at which chlorosilanes and TiCl₄ begin to etch fluoride powders, which tests only an order. Over 17 cases, the energy of an atom's whole removal from one flat face in r²SCAN+rVV10 put 28 of 38 like pairs (74%) in the measured order, where the mark was 75% and chance gives 50%. Those cases rest on seven slabs, and no other ligand or sort of surface was tested. With two or more ligands on the atom, one search alone can miss a far lower form. "], "members": [{"member": "1", "note": "[surface] + Hacac → [Ga with 1 acac] + HCl. With 1 acac, 2 of the surface's own Cl have gone to new sites, and that state's energy includes this, on which the methods can differ much. acac is acetylacetonate. Its own record lists a doubt.", "r²SCAN+rVV10": -0.15, "HSE06-D3(BJ)": -0.08, "rev-vdW-DF2": 0.15, "RPBE": 1.36, "ωB97M-V": -0.36}, {"member": "2", "note": "[Ga with 1 acac] + Hacac → [Ga with 2 acac] + HCl. With 1 acac, 2 of the surface's own Cl have gone to new sites, and that state's energy includes this, on which the methods can differ much. With 2 acac, 2 of the surface's own Cl have gone to new sites, and that state's energy includes this, on which the methods can differ much. With 2 acac, a ligand is mainly bonded to a neighbouring Ga atom. acac is acetylacetonate. By a learned potential, the surface with 2 acac on its Ga atom and 2 Cl fewer is metastable by about 2.1 eV. Its own record lists a doubt.", "r²SCAN+rVV10": 2.33, "HSE06-D3(BJ)": 2.37, "rev-vdW-DF2": 2.09}]}]}